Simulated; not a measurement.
{"formula": "La3CoBi", "space_group": "Pm-3m", "property": "optical response and colour of a metal", "method": {"name": "r²SCAN+rVV10", "program": "dft", "known_error": "In our tests on 21 metals, its reflectance near 633 nm missed the measured one by 4 percentage points in the median, but by 19 to 28 in copper, TiN and AuAl₂, and in an earlier test by 38 in VN."}, "notes": ["The spectrum is that of independent particles, without local fields or spin–orbit coupling. The free electrons' damping isn't calculated, but taken as 0.1 eV. The transitions between bands are smeared by 0.1 eV, and their lifetimes, which would smooth peaks and dips, are left out.", "A reflectance is a flat surface's at normal incidence, and the colour is that of its mirror reflection in daylight. They and ε are means over polarisations. The film is free-standing and has that mean ε, and the sunlight is AM1.5G. The sphere is far smaller than the wavelength, and a value for a range is a mean over photon energy. The dip is the lowest clear local minimum from 390 to 750 nm, and its place is only rough.", "These are the figures of the magnetic order that is given, and can change much with that order. The plasma energy and colour can be far off if the moments are false. r²SCAN+rVV10 misplaces the f levels of La, so the transitions from or to them are unreliable.", "The lowest plasmon is taken as the first energy at which ε₁ rises through zero with an ε₂ under 2, or under 5 if that zero is sharp. The strongest peak of energy loss can lie far higher. Over 8 eV ε₁ often grazes zero, so the plasmon can be many eV wide, and another zero could have counted. Its energy hasn't been tested against measurement.", "The remaining notes are on the crystal's structure and ground state.", "r²SCAN puts the magnetic metals Cr, Fe and Co too low in energy beside many of their compounds, so one that has been made can seem unstable, most of all where that element is among its competing phases."], "caution": "The crystal's structure or ground state is in some doubt; see the notes after the results.", "values": {"unscreened_plasma_energy_of_free_electrons_eV": 2.68, "lowest_plasmon_eV": 9.72, "interband_onset_eV": null, "reflectance_percent": {"450 nm": 46, "550 nm": 45, "633 nm": 41, "650 nm": 40}, "permittivity_at_633_nm": {"ε1": 5.3, "ε2": 13}, "dip_in_reflectance": {"wavelength_nm": 650, "reflectance_percent": 40}, "interband_ε2": {"0.5 eV": 72, "0.75 eV": 42, "1 eV": 32, "1.25 eV": 21, "1.5 eV": 17, "2 eV": 13, "3 eV": 16, "5 eV": 8.0}, "colour_CIELAB": {"L*": 72, "a*": -1, "b*": -2, "C*": 2}, "sunlight_absorbed_by_an_opaque_piece_percent": 47, "daylight_through_a_10_nm_film_percent": 30, "absorption_of_a_small_sphere_in_water_um2_per_um3": {"400 to 700 nm": 13, "700 to 1350 nm": 7.5}, "mean_interband_ε2_from_800_to_2500_nm": 34}, "structure": {"cell": {"a": 5.28}, "sites": [["La", "3c", 0, 0.5, 0.5], ["Co", "1b", 0.5, 0.5, 0.5], ["Bi", "1a", 0, 0, 0]], "relaxed_in": "r²SCAN+rVV10", "starting_structure": "a calculated one from the Alexandria database"}, "ground_state": {"method": "r²SCAN+rVV10", "program": "dft", "energy_above_hull_meV_per_atom": 65, "magnetic_order": "antiferromagnetic"}, "notes_on_the_results": {"notes": ["The mean ε₁ first rises through zero at 1.71 eV, but with an ε₂ of 14 that is too damped to count as a plasmon. The lowest zero that is sharp, or has little loss, is the plasmon at 9.72 eV.", "Up to 8 eV, the mean ε₂ of the transitions between bands has a local peak of 22 at 3.3 eV. It is already over 1 at 0.3 eV, the lowest energy that is looked at, so no onset is given. A clear window, in which it stays under 1 just above the plasmon, is looked for only where the plasmon lies under 5 eV.", "Between 0.5 and 5 eV, a small sphere of it in water absorbs with its most prominent peak at 1.80 eV, where its cross-section for each volume is 13 μm² per μm³ and ε is 1.8 + 12i. By 5 eV that cross-section has risen further, to 58. The sphere's plasmon needs ε₁ near −3.5 and a small ε₂.", "The remaining notes are on the crystal's structure and ground state.", "Another structure of this formula, one built by analogy with a form of La₃CoSb, in space group Pnma, lies 64 meV per atom below the crystal.", "DFT often gives a metal weak moments that the real one lacks, so this one's may not be real."]}, "run_times": {"this_property": ["r²SCAN+rVV10 single point with independent-particle optics (10 atoms, 7×7×7 k-mesh, 228 bands, k·p interpolation between the k-points, spin-polarised): 61 s on 16 vCPUs (Intel Xeon)."]}}